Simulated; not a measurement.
{"formula": "Tl4VF7", "space_group": "C2/m", "property": "magnetic ground state among collinear orders", "method": {"name": "r²SCAN+U (U = 1 eV on V)", "program": "dft", "known_error": "On oxides and halides with a U in our tests, it told rightly whether a magnet has a net moment or is an antiferromagnet in 158 of 184, missed measured ordered moments by 0.3 μB on average, and gave an order to 10 of 11 that really have none. Its competing phases and elements may have used any of our builds. Put on one zero, their energies agreed within 0.13 meV per atom in nine of ten, but about one magnetic run in fifty ended in another state."}, "notes": ["The moments are spins alone, and a site's is that within a sphere whose radius is about 0.4 of its atom's shortest bond.", "The values with spin–orbit coupling rest on a further run, with no atom moved and the spins started along c. All the others leave it out.", "In our tests on five chlorides and bromides, the gap in r²SCAN with a U was up to 1.5 eV too narrow. We have tested no fluoride, whose gap may be several eV too narrow."], "caution": "Some of these results are doubtful; see the notes after them.", "structure": {"cell": {"a": 18.573, "b": 3.994, "c": 6.384, "beta": 100.45}, "sites": [["Tl", "4i", 0.3074, 0, 0.8122], ["Tl", "4i", 0.4123, 0, 0.3738], ["V", "2a", 0, 0, 0], ["F", "2b", 0, 0.5, 0], ["F", "4i", 0.0388, 0, 0.2979], ["F", "4i", 0.0977, 0, 0.9343], ["F", "4i", 0.2803, 0, 0.175]], "relaxed_in": "r²SCAN+U (U = 1 eV on V)", "starting_structure": "a calculated one from the Alexandria database"}, "values": {"magnetic_order": "antiferromagnetic", "kind_of_order_is_decided_in_this_method": true, "net_moment_μB_per_formula_unit": 0.0, "site_moments_μB": {"V": [1.52, -1.52]}, "with_spin_orbit": {"sizes_of_spin_moments_μB": {"V": 1.52}}, "without_it_on_the_same_k_points": {"sizes_of_spin_moments_μB": {"V": 1.52}}, "list_of_orders": [{"order": "the ground state's order (spins opposed in all of the V–V pairs at 4.00 Å, all at 6.38 Å and half at 9.49 Å)", "energy_meV_per_magnetic_atom": -13.2}, {"order": "spins opposed in all of the V–V pairs at 4.00 Å, none at 6.38 Å and half at 9.49 Å", "energy_meV_per_magnetic_atom": -13.1}, {"order": "spins opposed in none of the V–V pairs at 4.00 Å, none at 6.38 Å and all at 9.49 Å", "energy_meV_per_magnetic_atom": 0.0}, {"order": "parallel spins", "energy_meV_per_magnetic_atom": 0}]}, "ground_state": {"method": "r²SCAN+U", "program": "dft", "energy_above_hull_meV_per_atom": 17}, "notes_on_the_results": {"notes": ["By their coarse meshes of k-points, the list's energies can be several meV off.", "The crystal's relaxation moved far from the starting structure.", "Spins are opposed in all of the V–V pairs at 3.99 Å. The spins form alternating (1 1 −1) layers, 3.4 Å apart. The pairs that F bridges at over 140° are V–F–V at 3.99 Å (180°), all opposed.", "This is the lowest state found from 11 collinear starts. The list's distances and energies, per V, are from rougher runs with fewer k-points, on the structure relaxed from parallel spins. With the two compared states relaxed and with the full k-points, this state lies 13.4 meV per V below parallel spins. The list leaves out further states, from 0.0 up.", "The electrons with a U may settle in several states, and this is the lowest that a search found in this cell. A run that starts from free atoms' orbitals, with high parallel spins, ends instead in another insulating state. That lies 12 meV per atom above the lowest state that a search of the orbitals finds, with both on a starting guess that a learned potential had relaxed and DFT hadn't."]}}